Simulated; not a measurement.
{"material": "amorphous Si₂N₂O", "defect": "S in place of N", "method": "These results are calculated by density functional theory, in the hybrid HSE06 unless a key names another functional. The film is modelled by 6 periodic cells, with no surface, which were chosen from 32 for a low energy, a wide gap and few dangling bonds. First the learned potential PET-MAD-S 1.6 quenched 1 from the melt at about 60 K/ps, with springs to keep hot anions from pairing; learned NEP potentials quenched 5 from the melt at about 4 K/ps and a chosen density, with springs against gas molecules, and the learned PET-MAD-S 1.6 annealed those. r²SCAN then aged each by keeping whichever of over 100 local disturbances lowered it, and r²SCAN+rVV10 relaxed it to zero stress. Plain r²SCAN then relaxed its atoms once more. Each site is a random N atom of a cell. The film only relaxes about the defect, and isn't melted or annealed with it, so an impurity that was there during growth may be bonded otherwise. Our plane-wave PAW DFT code relaxed each charge at fixed volume and spin, first in r²SCAN (500 eV) from distorted starts and from the neighbouring charges' structures, and then in HSE06 (450 eV) from the best of those, at the k-point (¼, ¼, ¼), with Γ too for the band edges. Spin–orbit coupling and zero-point motion are left out. Charged cells have Kumagai and Oba's correction, and vertical levels that of Gake et al., both in our own code, with the film's dielectric constants from perturbation theory in r²SCAN, at Γ in one to three of its cells.", "known_error": "In our tests, mostly on vacancies, H and main-group guests in oxides and nitrides, a site's thermodynamic level in HSE06 moved by 0.05 eV in VASP at the same structures (root mean square), by 0.2 in a cell four times as large, and by 0.2 with 60% more starts, which moved a mean of six sites by 0.1. Most hardly moved, and a few by 1 eV or more. Those starts moved HSE06's vertical levels by 0.4 eV, and formation energies in both HSE06 and r²SCAN by 0.2, apart from two sites in Si₃N₄. Where we compared them, HSE06's gaps of such cells lay from about 1.5 eV under measured ones (SiO₂ and AlN) to about 1 over (Nb₂O₅), so whether a level near an edge is in a real film's gap isn't settled.", "check_against_measurements": "We found no measured level of an identified defect in an amorphous nitride. In HSE06, eleven vertical levels in amorphous oxides were 0.9 eV from measured absorption, photoemission and detrapping energies (root mean square), which misses our bar of 0.6, though an absorption also has the attraction that these leave out. The error in a change was 1.2 eV, against 2.1 for predicting none. HSE06's thermodynamic levels in two silicate glasses failed against redox potentials in melts: under 80% of pairs were in order, and changes were worse than predicting none. A melt compensates each charge and these cells don't, and the errors follow the defect's charge, by about 1 eV for each unit.", "warnings": ["Some of these results are doubtful; see the notes after them."], "definitions": "A level is the Fermi level at which two relaxed charges are equal in energy, whatever barrier lies between them. A vertical level keeps the atoms of its first charge, and has no attraction between electron and hole. Each method's edges are its own highest filled and lowest empty levels of the same cell with nothing added. They can be tail states, and they and the film's own traps can lie on the miscoordinated atoms that a fast quench leaves. U is the level at which a charge gains an electron less that at which it loses one. It is given only at sites where every carrier is on or beside the defect, so its mean needn't be the difference of the mean levels. A carrier counts as spread if under about half of it lies in a sphere of 15 atoms' volume. So small a cell can't hold a shallow, hydrogen-like state. A state with no unpaired electron is spin-restricted. Each method has its own state of each charge, which is the lowest that it found, except that one with a spread carrier has to be 0.7 eV lower to count, and one with a carrier trapped elsewhere 0.5 eV. Charges that weren't tried can be lower, as the film itself can trap further carriers. A bond is any contact within 0.45 Å of the covalent radii's sum that no third atom bridges at over 80°. Formation energies have the Fermi level at the method's own valence edge, and exchange atoms with orthorhombic S₈ and N₂ molecules. They leave out what the glass itself gained, where undoing the defect shows a gain. An atom's spin or share is that in its Voronoi cell.", "charges_tried": ["+2", "+1", "0", "−1"], "site": "4 of 6", "place_angstrom": [9.74, 8.45, 8.15], "bonds_of_the_N_that_was_there_in_r2scan": "Si at 1.72, Si at 1.74, Si at 1.78 Å", "the_host_cells_atoms_by_number_of_bonds_in_r2scan": {"N": {"2": 1, "3": 42, "4": 1}, "O": {"2": 21, "3": 1}, "Si": {"4": 43, "5": 1}}, "structure_before_relaxing_made_from_the_r2scan_host": {"lattice_angstrom": [[10.914, -0.054, 0.13], [-0.053, 10.966, 0.241], [0.13, 0.241, 10.804]], "positions_angstrom": {"N1": [7.07, 7.89, 7.65], "N2": [8.35, 8.56, 3.06], "N3": [9.15, 5.31, 3.82], "N4": [4.66, 2.95, 1.29], "N5": [0.16, 7.31, 9.92], "N6": [0.18, 7.77, 3.77], "N7": [9.4, 1.36, 2.13], "N8": [4.72, 7.59, 9.45], "N9": [7.15, 4.11, 5.3], "N10": [1.96, 6.48, 0.44], "N11": [10.13, 6.5, 1.86], "N12": [2.48, 6.41, 8.42], "N13": [0.32, 10.53, 9.38], "N14": [7.04, 9.57, 5.29], "N15": [10.69, 0.41, 7.08], "N16": [4.58, 2.88, 9.33], "N17": [0.65, 8.8, 1.21], "N18": [1.11, 5.06, 3.79], "N19": [4.57, 0.67, 7.57], "N20": [6.7, 1.43, 5.86], "N21": [6.26, 9.37, 9.93], "N22": [10.74, 10.15, 3.73], "N23": [2.72, 9.41, 2.91], "N24": [6.81, 4.29, 10.28], "N25": [9.08, 0.67, 4.9], "N26": [0.22, 2.04, 4.36], "N27": [8.83, 8.58, 10.92], "N28": [4.14, 2.86, 6.56], "N29": [2.09, 1.67, 8.58], "N30": [4.63, 4.91, 4.65], "N31": [6.81, 4.12, 2.55], "N32": [9.22, 5.74, 6.67], "N33": [9.28, 2.9, 6.58], "N34": [4.42, 7.42, 1.33], "N35": [1.86, 0.17, 0.3], "N36": [9.03, 4.03, 0.93], "N37": [4.16, 11.0, 5.42], "N38": [3.83, 0.69, 2.48], "N39": [4.1, 5.25, 10.42], "N40": [7.07, 0.14, 3.15], "N41": [5.15, 9.08, 3.41], "N42": [2.75, 3.19, 3.56], "N43": [4.99, 5.14, 7.8], "O44": [4.12, 9.87, 0.55], "O45": [9.26, 8.27, 5.68], "O46": [2.71, 5.19, 6.16], "O47": [7.08, 1.91, 0.96], "O48": [8.5, 10.62, 9.13], "O49": [2.2, 10.32, 7.25], "O50": [0.53, 4.55, 7.42], "O51": [0.39, 3.21, 2.02], "O52": [0.66, 7.03, 6.59], "O53": [3.16, 6.91, 3.8], "O54": [2.4, 3.08, 10.89], "O55": [7.64, 10.5, 0.95], "O56": [7.62, 6.35, 1.67], "O57": [9.33, 3.99, 8.99], "O58": [6.92, 3.19, 7.84], "O59": [5.27, 2.46, 3.88], "O60": [7.24, 6.82, 5.12], "O61": [8.61, 6.26, 9.69], "O62": [4.64, 9.01, 7.33], "O63": [10.91, 2.27, 10.65], "O64": [2.31, 8.95, 9.78], "O65": [3.49, 5.1, 2.18], "Si66": [10.14, 1.57, 5.9], "Si67": [4.92, 8.69, 10.79], "Si68": [10.18, 0.81, 3.57], "Si69": [3.12, 10.66, 1.51], "Si70": [9.83, 4.28, 7.47], "Si71": [10.1, 2.67, 1.21], "Si72": [4.06, 10.4, 3.85], "Si73": [8.49, 4.71, 10.17], "Si74": [4.24, 4.56, 6.29], "Si75": [7.34, 8.14, 6.09], "Si76": [5.95, 3.99, 4.05], "Si77": [0.45, 7.12, 0.78], "Si78": [3.76, 2.05, 8.1], "Si79": [3.02, 5.13, 3.75], "Si80": [7.46, 0.29, 4.84], "Si81": [9.49, 7.61, 9.65], "Si82": [1.08, 3.31, 3.5], "Si83": [1.27, 9.93, 10.63], "Si84": [4.96, 1.43, 6.0], "Si85": [6.85, 9.4, 3.58], "Si86": [3.91, 3.59, 10.72], "Si87": [3.82, 10.33, 7.02], "Si88": [7.53, 2.85, 6.39], "Si89": [4.01, 2.37, 2.79], "Si90": [1.83, 7.37, 9.63], "Si91": [4.12, 6.09, 8.93], "Si92": [8.19, 5.49, 5.26], "Si93": [9.91, 10.19, 8.44], "Si94": [7.82, 0.76, 1.75], "Si95": [9.74, 8.76, 4.12], "Si96": [0.96, 9.08, 2.88], "Si97": [5.79, 8.5, 8.45], "Si98": [8.3, 4.97, 2.28], "Si99": [8.69, 7.56, 1.66], "Si100": [5.88, 3.93, 8.82], "Si101": [3.5, 6.02, 0.91], "Si102": [1.57, 5.78, 7.13], "Si103": [6.31, 3.32, 1.07], "Si104": [1.55, 1.88, 10.25], "Si105": [3.93, 7.98, 2.88], "Si106": [10.0, 7.32, 6.88], "Si107": [7.79, 9.88, 10.4], "Si108": [1.26, 0.34, 7.84], "Si109": [10.73, 6.05, 3.49], "S110": [9.74, 8.45, 8.15]}}, "gap_in_hse06_ev": 4.78, "gap_in_r2scan_ev": 3.81, "levels": [{"charges": "+2/+1", "above_valence_edge_in_hse06_ev": -0.04, "below_conduction_edge_in_hse06_ev": 4.82, "above_valence_edge_in_r2scan_ev": -0.62, "notes_on_hse06": ["Here it lies below the valence edge, so charge +2 is at best metastable."]}, {"charges": "+1/0", "above_valence_edge_in_hse06_ev": 2.82, "below_conduction_edge_in_hse06_ev": 1.96, "above_valence_edge_in_r2scan_ev": 2.1}, {"charges": "0/−1", "above_valence_edge_in_hse06_ev": 2.15, "below_conduction_edge_in_hse06_ev": 2.62, "above_valence_edge_in_r2scan_ev": 1.56}, {"charges": "+1/−1", "above_valence_edge_in_hse06_ev": 2.49, "below_conduction_edge_in_hse06_ev": 2.29, "above_valence_edge_in_r2scan_ev": 1.83}], "vertical_levels": [{"from_charge": "+2", "to_charge": "+1", "above_valence_edge_in_hse06_ev": 1.15, "below_conduction_edge_in_hse06_ev": 3.63}, {"from_charge": "+1", "to_charge": "0", "above_valence_edge_in_hse06_ev": 4.5, "below_conduction_edge_in_hse06_ev": 0.27}, {"from_charge": "0", "to_charge": "+1", "above_valence_edge_in_hse06_ev": 0.93, "below_conduction_edge_in_hse06_ev": 3.85}, {"from_charge": "0", "to_charge": "−1", "above_valence_edge_in_hse06_ev": 4.16, "below_conduction_edge_in_hse06_ev": 0.62}, {"from_charge": "−1", "to_charge": "0", "above_valence_edge_in_hse06_ev": 0.46, "below_conduction_edge_in_hse06_ev": 4.32}], "u_by_charge_in_hse06_ev": {"+1": 2.86, "0": -0.67}, "states_in_hse06": [{"charge": "+2", "unpaired_electrons": 1, "carriers": "on or beside the defect", "formation_energy_in_r2scan_ev": 1.95, "correction_included_in_hse06_ev": 1.29, "bonds_of_the_added_S": "Si at 2.12, Si at 2.20, Si at 2.31 Å", "atoms_with_most_spin": [{"atom": "N1", "spin": 0.65, "from_the_added_atom_angstrom": 2.4, "bonds": "Si at 1.68, Si at 1.71 Å"}, {"atom": "S110", "spin": 0.22}], "unpaired_electrons_tried_in_either_method": [1], "starts": {"HSE06": 1, "r²SCAN": 12}, "largest_force_ev_per_angstrom": 0.039, "relaxed_positions_of_atoms_that_moved_over_0.15_angstrom": {"N5": [0.15, 7.46, 9.86], "N15": [10.73, 0.68, 7.21], "O45": [9.25, 8.14, 5.56], "O48": [8.5, 10.91, 9.43], "O55": [7.46, 10.43, 1.12], "Si81": [9.42, 7.55, 9.86], "Si93": [9.9, 10.77, 8.69], "Si106": [10.04, 7.13, 6.66], "S110": [9.26, 8.65, 8.05]}}, {"charge": "+1", "unpaired_electrons": 0, "lowest_of_the_charges_tried_at_fermi_levels": "below 2.49 eV", "formation_energy_in_r2scan_ev": 1.33, "correction_included_in_hse06_ev": 0.37, "bonds_of_the_added_S": "Si at 2.11, Si at 2.18, Si at 2.23 Å", "unpaired_electrons_tried_in_either_method": [0], "starts": {"HSE06": 1, "r²SCAN": 9}, "largest_force_ev_per_angstrom": 0.039, "relaxed_positions_of_atoms_that_moved_over_0.15_angstrom": {"N1": [6.73, 7.6, 7.57], "N5": [0.16, 7.47, 9.85], "N13": [0.37, 10.71, 9.43], "N15": [10.69, 0.72, 7.22], "O45": [9.42, 8.2, 5.52], "O48": [8.48, 10.91, 9.43], "O55": [7.43, 10.43, 1.1], "Si75": [7.03, 8.02, 6.07], "Si81": [9.43, 7.59, 9.82], "Si93": [9.88, 10.73, 8.67], "Si106": [10.04, 7.2, 6.63], "S110": [9.27, 8.69, 8.02]}}, {"charge": "0", "unpaired_electrons": 1, "carriers": "on or beside the defect", "formation_energy_in_r2scan_ev": 3.43, "bonds_of_the_added_S": "Si at 2.10, Si at 2.14, Si at 2.39 Å", "atoms_with_most_spin": [{"atom": "Si106", "spin": 0.41, "from_the_added_atom_angstrom": 2.4, "bonds": "O at 1.63, N at 1.73, O at 1.73, S at 2.39 Å"}, {"atom": "S110", "spin": 0.16}], "unpaired_electrons_tried_in_either_method": [1], "starts": {"HSE06": 1, "r²SCAN": 12}, "largest_force_ev_per_angstrom": 0.047, "relaxed_positions_of_atoms_that_moved_over_0.15_angstrom": {"N1": [6.94, 7.67, 7.56], "N5": [0.14, 7.55, 9.82], "N13": [0.41, 10.82, 9.51], "N15": [10.74, 0.84, 7.3], "N32": [9.18, 5.57, 6.55], "O45": [9.26, 8.03, 5.63], "O48": [8.54, 11.17, 9.7], "O55": [7.36, 10.37, 1.19], "Si90": [1.82, 7.5, 9.54], "Si93": [9.87, 10.93, 8.81], "Si106": [9.97, 7.07, 6.87], "Si107": [7.76, 9.96, 10.55], "Si108": [1.34, 0.48, 7.88], "S110": [9.33, 9.07, 8.02]}}, {"charge": "−1", "unpaired_electrons": 0, "carriers": "on or beside the defect", "lowest_of_the_charges_tried_at_fermi_levels": "above 2.49 eV", "formation_energy_in_r2scan_ev": 4.99, "correction_included_in_hse06_ev": 0.13, "bonds_of_the_added_S": "Si at 2.03, Si at 2.43, Si at 2.54 Å", "shortest_new_or_shortened_unbridged_contacts_between_the_films_cations": ["Si81–Si106 at 2.42 Å"], "unpaired_electrons_tried_in_either_method": [0, 2], "starts": {"HSE06": 1, "r²SCAN": 28}, "largest_force_ev_per_angstrom": 0.036, "relaxed_positions_of_atoms_that_moved_over_0.15_angstrom": {"N1": [6.96, 7.67, 7.59], "N5": [0.15, 7.66, 9.75], "N10": [1.89, 6.6, 0.3], "N13": [0.4, 10.77, 9.46], "N15": [10.77, 0.96, 7.34], "N29": [2.21, 1.74, 8.65], "N32": [9.16, 5.56, 6.6], "O45": [9.26, 8.1, 5.78], "O48": [8.69, 11.44, 10.06], "O55": [7.36, 10.27, 1.19], "O64": [2.34, 9.11, 9.75], "O65": [3.35, 5.14, 2.08], "Si77": [0.38, 7.27, 0.64], "Si81": [9.41, 7.67, 9.38], "Si90": [1.83, 7.55, 9.52], "Si93": [9.82, 11.13, 8.91], "Si106": [9.88, 7.06, 7.09], "Si108": [1.33, 0.48, 7.88], "S110": [8.73, 9.61, 8.1]}}], "notes_on_the_results": {"warnings": ["In Si₃N₄, in both HSE06 and r²SCAN, a longer search lowered a few sites of defects in place of N by 2 eV or more, as the network rebonded about them, so these formation energies are the least settled."]}}